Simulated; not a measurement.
{"formula": "Mn2VO9", "space_group": "P2_1", "property": "magnetic ground state among collinear orders", "method": {"name": "r²SCAN+U+rVV10 (U = 1.7 eV on Mn and 1 eV on V)", "program": "dft", "known_error": "On oxides and halides with a U in our tests, it told rightly whether a magnet has a net moment or is an antiferromagnet in 158 of 184, missed measured ordered moments by 0.3 μB on average, and gave an order to 10 of 11 that really have none. Its competing phases and elements may have used any of our builds. Put on one zero, their energies agreed within 0.13 meV per atom in nine of ten, but about one magnetic run in fifty ended in another state."}, "notes": ["The moments are spins alone, and a site's is that within a sphere whose radius is about 0.4 of its atom's shortest bond.", "A label such as Mn1 counts that element's sites, in the structure's order.", "In our tests on oxides, the gap in r²SCAN with a U missed measured ones by 0.5 eV on average, and was about as often too wide as too narrow.", "With a U, an order of the d orbitals can distort a crystal far more than it really does."], "caution": "Some of these results are doubtful; see the notes after them.", "structure": {"cell": {"a": 5.194, "b": 8.886, "c": 7.492, "beta": 109.95}, "sites": [["Mn", "2a", 0.0064, 0, 0.4797], ["Mn", "2a", 0.2721, 0.1694, 0.0672], ["V", "2a", 0.3717, 0.5878, 0.2349], ["O", "2a", 0.0329, 0.6626, 0.6038], ["O", "2a", 0.0634, 0.6218, 0.0304], ["O", "2a", 0.1084, 0.3826, 0.6831], ["O", "2a", 0.1464, 0.4839, 0.3619], ["O", "2a", 0.3048, 0.3461, 0.0898], ["O", "2a", 0.3338, 0.9666, 0.5862], ["O", "2a", 0.4022, 0.1071, 0.9018], ["O", "2a", 0.4026, 0.0767, 0.2533], ["O", "2a", 0.4153, 0.7387, 0.3489]], "relaxed_in": "r²SCAN+U+rVV10 (U = 1.7 eV on Mn and 1 eV on V)", "starting_structure": "a guess, made by putting other elements into another crystal's structure, and relaxing or resizing it with learned potentials"}, "values": {"magnetic_order": "antiferromagnetic", "kind_of_order_is_decided_in_this_method": true, "net_moment_μB_per_formula_unit": 0.0, "site_moments_μB": {"Mn1": [0.05, -0.05], "Mn2": [0.75, -0.75], "O5": [0.06, -0.06], "O8": [0.09, -0.09]}, "list_of_orders_from_another_structure_or_filling": [{"order": "the ground state's order (spins opposed in half of the Mn–Mn pairs at 5.20 Å, all at 5.28 Å and half at 7.51 Å)", "energy_meV_per_magnetic_atom": -26}, {"order": "parallel spins", "energy_meV_per_magnetic_atom": 0}, {"order": "spins opposed in none of the Mn–Mn pairs at 5.20 Å, none at 5.28 Å and all at 7.51 Å", "energy_meV_per_magnetic_atom": 1.3}, {"order": "spins opposed in half of the Mn–Mn pairs at 5.20 Å, none at 5.28 Å and none at 7.51 Å", "energy_meV_per_magnetic_atom": 2.0}, {"order": "spins opposed in all of the Mn–Mn pairs at 5.20 Å, none at 5.28 Å and none at 7.51 Å", "energy_meV_per_magnetic_atom": 3.9}]}, "ground_state": {"method": "r²SCAN+U+rVV10", "program": "dft", "energy_above_hull_meV_per_atom": 409}, "notes_on_the_results": {"notes": ["By their coarse meshes of k-points, the list's energies can be several meV off.", "The runs in the list of orders had another structure, spin state or filling of the orbitals than the ground state, so their energies don't measure the coupling of its spins.", "The crystal's relaxation began in space group Cmc2_1 with 24 atoms in the primitive cell, and didn't keep that symmetry.", "Spins are parallel out to 5.18 Å, and opposed in all of the Mn2–Mn2 pairs at 5.19 Å and in all at 5.29 Å. The spins form (1 0 −1) layers 2.0 to 2.9 Å apart, two up and two down.", "This is the lowest state found from 13 collinear starts. The list's distances and energies, per magnetic atom, are from rougher runs with fewer k-points, on the structure to which parallel spins first relaxed. With the two compared states relaxed and with the full k-points, this state lies 14.2 meV per magnetic atom below parallel spins. The list leaves out further states, from +3.3 up. The atoms that count as magnetic here are half of the Mn.", "Parallel spins gain 26 meV per magnetic atom by a distortion that changes the crystal's symmetry, to which an opposed order led, and the comparison allows for that.", "The electrons with a U may settle in several states, and this is the lowest that a search found in this cell. The orbitals with a U have less symmetry than the starting structure, and the atoms were free to follow."]}}